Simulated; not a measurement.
{"formula": "YBO3", "space_group": "C2/c", "property": "Bader charges", "method": {"name": "r²SCAN, with Bader's analysis of the density", "program": "our DFT code", "known_error": "In our tests on over 100 crystals, our DFT code's and VASP's mean charges of an element differed by 0.01 e in the median, and by about 0.3 e at most, in perchlorates, where our DFT code's match a calculation with all the electrons."}, "notes": ["A Bader charge is not an oxidation state: in a salt it's usually smaller, and in an alloy it also counts how the atoms share the space.", "Our own script averages the atoms' charges, and gives any maximum of the density on a bond between two like atoms of a non-metal or metalloid to those atoms.", "The remaining notes are on the crystal's structure and ground state.", "The gap in r²SCAN is typically 20 to 30% too narrow, by our tests."], "structure": {"cell": {"a": 11.325, "b": 6.55, "c": 9.562, "beta": 112.83}, "sites": [["Y", "4c", 0.25, 0.25, 0], ["Y", "8f", 0.0856, 0.2438, 0.4993], ["B", "4e", 0, 0.8235, 0.25], ["B", "8f", 0.1197, 0.4626, 0.2468], ["O", "4e", 0, 0.3662, 0.25], ["O", "8f", 0.0482, 0.0667, 0.8915], ["O", "8f", 0.1078, 0.309, 0.748], ["O", "8f", 0.1256, 0.4083, 0.1029], ["O", "8f", 0.2222, 0.4075, 0.388]], "relaxed_in": "r²SCAN", "starting_structure": "a calculated one from the Open Quantum Materials Database"}, "values": {"mean_charges_e": {"Y": 2.3, "B": 2.43, "O": -1.58}, "mean_basin_volumes_Å3": {"Y": 12.1, "B": 1.2, "O": 13.7}}, "ground_state": {"method": "r²SCAN", "program": "our DFT code", "energy_above_hull_meV_per_atom": 0, "magnetic_order": "none"}, "run_times": {"this_property": ["Our DFT code, r²SCAN single point with Bader charges (30 atoms, 144 k-points): 26 s on 16 vCPUs (AMD EPYC)."]}}